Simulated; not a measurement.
{"material": "Ba₀.₅Ca₀.₅SnO₃/BiGa₀.₅Lu₀.₅O₃ on PbZrO₃(001)", "family": "junctions of perovskite oxides", "design": {"substrate": "PbZrO3", "face": "001", "first": "Ba0.5Ca0.5SnO3", "second": "BiGa0.5Lu0.5O3"}, "junction": "Ba₀.₅Ca₀.₅SnO₃/BiGa₀.₅Lu₀.₅O₃ on PbZrO₃(001)", "structure": "perovskite", "substrate": "PbZrO₃", "face": "(001)", "method": {"program": "dft", "version": "0.2.0 for most permittivities and relaxations of superlattices", "settings": "PAW at 520 eV. Each layer is relaxed in r²SCAN as a strained bulk crystal. Its band edges are those of a dielectric-dependent hybrid, which is PBE0 with its share of exact exchange set once to the inverse of the layer's electronic permittivity in r²SCAN. r²SCAN adds the shifts from a finer k-mesh and from spin–orbit coupling. The potentials at the atoms of an r²SCAN superlattice line up the two layers, whose middles are held while the interfaces relax, and the barriers are the mean of its two interfaces'."}, "check_against_measurements": {"summary": "The barrier for holes was compared with five measured junctions (Schafranek et al., 2011; Treske et al., 2015; Baniecki et al., 2017; Kim et al., 2019; Hoffmann et al., 2026), which are too few for a verdict. Two of the five are photoemission values that their authors think 0.3 and 0.4 eV too small, and two more junctions were left out since laboratories disagree. Its mean error was 0.58 eV in a value, more than the measured values' mean size of 0.34 eV, and 0.43 eV in a change between two junctions, which beats predicting no change (0.73 eV) only through one of the five. Two barriers calculated as 1.1 eV were measured as 0.16 and 0.30 eV, and one calculated as −0.54 eV as 0.15 eV. HSE06, which hadn't been chosen beforehand, did better on the same five, with 0.37 eV in a value and 0.16 eV in a change. The barrier for electrons did worse than predicting no change, with a mean error of 1.2 eV on six junctions, whose values were derived from valence offsets and gaps, or from tunnelling fits that their authors call underestimates (Kim et al., 2017 and 2019; Cho et al., 2021). Alloys and the gaps are unchecked.", "properties": {"barrier for holes": {"bar": "missed, with too few cases, an error in a change of 0.43 eV, against a bar of 0.35 and 0.73 for predicting no change, and an error in a value of 0.58 eV, against a bar of 0.17", "least_change_taken_as_resolved": "0.75 eV"}}, "failed": {"barrier for electrons": "an error in a change of 0.83 eV, against a bar of 0.13 and 0.27 for predicting no change"}}, "warnings": "An alloy is one small ordered cell, the interfaces are undoped, and the atoms don't vibrate. Whether a layer could be grown, or would relax its strain, separate or take another structure, is untested. Each bulk layer keeps a centre of inversion, so a ferroelectric is calculated unpolarised. The superlattice's free planes can polarise. In five junctions with a titanate, barring their moves in the plane changed the r²SCAN line-up by up to 0.05 eV. Relaxed in the DFT code's r²SCAN, eleven alloys' lattice constants lay from 0.1% below to 0.8% above the interpolated ones, so an alloy's strains can be out by that much. Two B cations in equal amounts are in rock-salt order, whose gap may be far from a random alloy's. The layers share an AO plane at one interface and a BO₂ plane at the other, and the barriers are the mean of the two. Those planes leave no charge even where the cations' valences differ, so any electron gas is left out.", "definitions": "The barrier for electrons is the second layer's conduction edge less the first's, and that for holes is the first's valence edge less the second's. Of the four methods, the last is the result, and the only one that the check against measurements speaks of. The substrate only sets the lattice in the plane. Strain is positive under tension, against a lattice that in an alloy is interpolated linearly between calculated ones.", "barriers_from_the_first_layer_into_the_second_eV": {"r²SCAN": {"electrons": 1.638, "holes": -0.629}, "HSE06": {"electrons": 1.736, "holes": -0.871}, "dielectric-dependent hybrid": {"electrons": 1.64, "holes": -1.1}, "that hybrid with spin–orbit coupling": {"electrons": 1.288, "holes": -1.059}}, "calculated_alignment": "staggered (type II)", "layers": [{"material": "Ba₀.₅Ca₀.₅SnO₃", "is_an_ordered_model_of_an_alloy": true, "strains_along_the_cell_vectors_in_the_plane_percent": [2.26, 2.26], "principal_strains_in_the_plane_percent": [2.26, 2.26], "strain_along_the_growth_percent": -1.08, "mean_bonds_A": {"Sn–O": 2.082}, "mean_B_O_B_angles_degrees": {"in the plane": 161.4, "across the plane": 154.4}, "electronic_permittivity_r2scan": 4.23, "share_of_exact_exchange": 0.236, "orbitals_of_the_edges_r2scan": {"valence": {"O 2p": 0.986, "Ba 5p": 0.012}, "conduction": {"O 2s": 0.221, "O 2p": 0.227, "Sn 5s": 0.459, "Ba 5s": 0.005, "Ba 6s": 0.047, "Ca 4s": 0.039}}, "gap_eV": {"r²SCAN": 2.188, "HSE06": 3.082, "dielectric-dependent hybrid": 3.669, "that hybrid with spin–orbit coupling": 3.672}, "structure_before_relaxing_A": {"symbols": ["O", "O", "O", "O", "O", "O", "O", "O", "O", "O", "O", "O", "Sn", "Sn", "Sn", "Sn", "Ba", "Ca", "Ba", "Ca"], "cell": [[5.846, 0.0, 0.0], [0.0, 5.846, 0.0], [0.0, 0.0, 7.978465]], "positions": [[1.31535, 1.60765, -0.199438], [4.23835, 1.31535, 0.199438], [1.60765, 4.53065, -0.199438], [4.53065, 4.23835, 0.199438], [0.292334, 0.0, 1.994616], [2.630666, 2.923, 1.994616], [1.31535, 1.60765, 4.188671], [4.23835, 1.31535, 3.789794], [1.60765, 4.53065, 4.188671], [4.53065, 4.23835, 3.789794], [-0.292334, 0.0, 5.983849], [3.215334, 2.923, 5.983849], [0.0, 0.0, 0.0], [2.923, 2.923, 0.0], [0.0, 0.0, 3.989233], [2.923, 2.923, 3.989233], [2.923, 0.0, 1.994616], [0.0, 2.923, 1.994616], [2.923, 0.0, 5.983849], [0.0, 2.923, 5.983849]]}, "structure_after_relaxing_A": {"symbols": ["O", "O", "O", "O", "O", "O", "O", "O", "O", "O", "O", "O", "Sn", "Sn", "Sn", "Sn", "Ba", "Ca", "Ba", "Ca"], "cell": [[5.846, 0.0, 0.0], [0.0, 5.846, 0.0], [0.0, 0.0, 7.999014]], "positions": [[1.2716, 1.649697, 7.634223], [4.279434, 1.359769, 0.171445], [1.566566, 4.486231, 7.827568], [4.5744, 4.196303, 0.364791], [0.28981, 0.304048, 1.999753], [2.44323, 2.829468, 1.999753], [1.2716, 1.649697, 4.364298], [4.279434, 1.359769, 3.828062], [1.566566, 4.486231, 4.170952], [4.5744, 4.196303, 3.634716], [5.55619, -0.304048, 5.99926], [3.40277, 3.016532, 5.99926], [0.0, 0.0, 0.0], [2.923, 2.923, 0.0], [-0.0, 0.0, 3.999507], [2.923, 2.923, 3.999507], [2.940251, -0.075813, 1.999753], [-0.016618, 2.746385, 1.999753], [2.905749, 0.075813, 5.99926], [0.016618, 3.099615, 5.99926]]}}, {"material": "BiGa₀.₅Lu₀.₅O₃", "is_an_ordered_model_of_an_alloy": true, "strains_along_the_cell_vectors_in_the_plane_percent": [2.85, 2.85], "principal_strains_in_the_plane_percent": [2.85, 2.85], "strain_along_the_growth_percent": 0.29, "mean_bonds_A": {"Ga–O": 2.013, "Lu–O": 2.229}, "mean_B_O_B_angles_degrees": {"in the plane": 151.1, "across the plane": 149.2}, "electronic_permittivity_r2scan": 5.23, "share_of_exact_exchange": 0.191, "orbitals_of_the_edges_r2scan": {"valence": {"O 2s": 0.007, "O 2p": 0.731, "Ga 4s": 0.01, "Lu 4f": 0.035, "Bi 6s": 0.09, "Bi 6p": 0.124}, "conduction": {"O 2s": 0.125, "O 2p": 0.098, "Lu 6s": 0.03, "Lu 5d": 0.2, "Bi 6s": 0.022, "Bi 6p": 0.524}}, "gap_eV": {"r²SCAN": 3.197, "HSE06": 3.947, "dielectric-dependent hybrid": 4.209, "that hybrid with spin–orbit coupling": 3.902}, "structure_before_relaxing_A": {"symbols": ["O", "O", "O", "O", "O", "O", "O", "O", "O", "O", "O", "O", "Ga", "Lu", "Lu", "Ga", "Bi", "Bi", "Bi", "Bi"], "cell": [[5.846, 0.0, 0.0], [0.0, 5.846, 0.0], [0.0, 0.0, 7.904587]], "positions": [[1.31535, 1.60765, -0.1976], [4.23835, 1.31535, 0.1976], [1.60765, 4.53065, -0.1976], [4.53065, 4.23835, 0.1976], [0.292322, 0.0, 1.976147], [2.630678, 2.923, 1.976147], [1.60765, 1.31535, 4.149893], [4.53065, 1.60765, 3.754694], [1.31535, 4.23835, 4.149893], [4.23835, 4.53065, 3.754694], [-0.292322, 0.0, 5.92844], [3.215322, 2.923, 5.92844], [0.0, 0.0, 0.0], [2.923, 2.923, 0.0], [0.0, 0.0, 3.952293], [2.923, 2.923, 3.952293], [2.923, 0.0, 1.976147], [0.0, 2.923, 1.976147], [2.923, 0.0, 5.92844], [0.0, 2.923, 5.92844]]}, "structure_after_relaxing_A": {"symbols": ["O", "O", "O", "O", "O", "O", "O", "O", "O", "O", "O", "O", "Ga", "Lu", "Lu", "Ga", "Bi", "Bi", "Bi", "Bi"], "cell": [[5.846, 0.0, 0.0], [0.0, 5.846, 0.0], [-0.011933, -0.414419, 8.062715]], "positions": [[1.018708, 1.344393, 7.867542], [4.326527, 1.246926, 0.476015], [1.50754, 4.184655, 7.5867], [4.815359, 4.087188, 0.195172], [0.484874, 0.166833, 1.90093], [2.43216, 2.548958, 2.130428], [1.886393, 0.956978, 4.22653], [4.436506, 1.468865, 3.555342], [1.397561, 3.962716, 4.507373], [3.947674, 4.474603, 3.836185], [5.349194, -0.581251, 6.161785], [3.401907, 2.882623, 5.932287], [0.0, 0.0, 0.0], [2.923, 2.923, -0.0], [-0.005966, -0.207209, 4.031357], [2.917034, 2.715791, 4.031357], [2.922152, 0.294961, 2.28122], [-0.005118, 2.420829, 1.750137], [2.911916, -0.70938, 5.781495], [-0.006815, 3.010752, 6.312577]]}}], "superlattice": {"thicknesses_A": {"Ba₀.₅Ca₀.₅SnO₃": 22.0, "BiGa₀.₅Lu₀.₅O₃": 26.2}, "atoms_held": [1, 3, 6, 8, 11, 14, 17, 20, 23, 26, 29, 31, 34, 36, 39, 42, 45, 48, 51, 53, 56, 59, 63, 66, 70, 73, 76, 79, 82, 85, 89, 92, 95, 98, 102, 105, 108, 111, 115, 118], "structure_before_relaxing_A": {"symbols": ["O", "O", "O", "O", "O", "O", "O", "O", "O", "O", "O", "O", "O", "O", "O", "O", "O", "O", "O", "O", "O", "O", "O", "O", "O", "O", "O", "O", "O", "O", "O", "O", "O", "Sn", "Sn", "Sn", "Sn", "Sn", "Sn", "Sn", "Sn", "Sn", "Sn", "Sn", "Ba", "Ba", "Ba", "Ca", "Ca", "Ca", "Ba", "Ba", "Ca", "Ca", "Ca", "O", "O", "O", "O", "O", "O", "O", "O", "O", "O", "O", "O", "O", "O", "O", "O", "O", "O", "O", "O", "O", "O", "O", "O", "O", "O", "O", "O", "O", "O", "O", "O", "O", "O", "O", "O", "O", "O", "O", "Ga", "Ga", "Ga", "Lu", "Lu", "Lu", "Lu", "Lu", "Lu", "Lu", "Ga", "Ga", "Ga", "Bi", "Bi", "Bi", "Bi", "Bi", "Bi", "Bi", "Bi", "Bi", "Bi", "Bi", "Bi", "Bi"], "cell": [[5.846, 0.0, 0.0], [0.0, 5.846, 0.0], [-0.038782, -1.346862, 48.201112]], "positions": [[1.232818, 0.302835, 47.836322], [1.2716, 1.649697, 7.634223], [1.2716, 1.649697, 15.633237], [4.279434, 1.359769, 8.170459], [4.279434, 1.359769, 16.169473], [1.527784, 3.139369, 48.029667], [1.566566, 4.486231, 7.827568], [1.566566, 4.486231, 15.826582], [4.5744, 4.196303, 8.363805], [4.5744, 4.196303, 16.362819], [0.28981, 0.304048, 1.999753], [0.28981, 0.304048, 9.998767], [0.28981, 0.304048, 17.997781], [2.44323, 2.829468, 1.999753], [2.44323, 2.829468, 9.998767], [2.44323, 2.829468, 17.997781], [1.2716, 1.649697, 4.364298], [1.2716, 1.649697, 12.363312], [1.2716, 1.649697, 20.362326], [4.279434, 1.359769, 3.828062], [4.279434, 1.359769, 11.827076], [4.279434, 1.359769, 19.82609], [1.566566, 4.486231, 4.170952], [1.566566, 4.486231, 12.169966], [1.566566, 4.486231, 20.16898], [4.5744, 4.196303, 3.634716], [4.5744, 4.196303, 11.63373], [4.5744, 4.196303, 19.632744], [5.55619, 5.541952, 5.99926], [5.55619, -0.304048, 13.998274], [3.40277, 3.016532, 5.99926], [3.40277, 3.016532, 13.998274], [3.40277, 3.016532, 21.997288], [-0.0, -0.0, 0.0], [-0.0, -0.0, 7.999014], [-0.0, -0.0, 15.998028], [2.923, 2.923, 7.999014], [2.923, 2.923, 15.998028], [-0.0, -0.0, 3.999507], [-0.0, -0.0, 11.998521], [-0.0, -0.0, 19.997535], [2.923, 2.923, 3.999507], [2.923, 2.923, 11.998521], [2.923, 2.923, 19.997535], [2.940251, 5.770187, 1.999753], [2.940251, -0.075813, 9.998767], [2.940251, -0.075813, 17.997781], [5.829382, 2.746385, 1.999753], [5.829382, 2.746385, 9.998767], [5.829382, 2.746385, 17.997781], [2.905749, 0.075813, 5.99926], [2.905749, 0.075813, 13.998274], [0.016618, 3.099615, 5.99926], [0.016618, 3.099615, 13.998274], [0.016618, 3.099615, 21.997288], [1.027658, 1.655207, 23.817794], [1.015725, 1.240788, 31.880509], [1.003792, 0.826369, 39.943224], [4.323544, 1.143321, 24.488982], [4.311611, 0.728902, 32.551697], [4.299678, 0.314483, 40.614412], [4.326527, 1.246926, 0.476015], [1.51649, 4.495469, 23.536952], [1.504557, 4.08105, 31.599667], [1.492624, 3.666631, 39.662382], [4.812376, 3.983583, 24.208139], [4.800443, 3.569164, 32.270854], [4.78851, 3.154745, 40.333569], [4.815359, 4.087188, 0.195172], [0.481891, 0.063228, 25.913897], [0.469958, -0.351191, 33.976612], [0.458025, -0.76561, 42.039327], [2.429177, 2.445353, 26.143395], [2.417244, 2.030934, 34.20611], [2.405311, 1.616515, 42.268825], [1.88341, 0.853373, 28.239497], [1.871477, 0.438954, 36.302212], [1.859544, 0.024535, 44.364927], [4.433523, 1.36526, 27.568309], [4.42159, 0.950841, 35.631024], [4.409657, 0.536422, 43.693739], [1.394578, 3.859111, 28.52034], [1.382645, 3.444692, 36.583055], [1.370712, 3.030273, 44.64577], [3.944691, 4.370998, 27.849152], [3.932758, 3.956579, 35.911867], [3.920825, 3.54216, 43.974582], [5.358144, -0.270437, 22.112037], [5.346211, -0.684856, 30.174752], [5.334278, 4.746725, 38.237467], [5.322345, 4.332306, 46.300182], [3.398924, 2.779018, 29.945254], [3.386991, 2.364599, 38.007969], [3.375058, 1.95018, 46.070684], [-0.002983, -0.103605, 24.012967], [-0.014916, -0.518024, 32.075682], [-0.026849, -0.932443, 40.138397], [2.920017, 2.819395, 24.012967], [2.908084, 2.404976, 32.075682], [2.896151, 1.990557, 40.138397], [2.923, 2.923, 0.0], [-0.008949, -0.310814, 28.044324], [-0.020882, -0.725233, 36.107039], [-0.032815, -1.139652, 44.169754], [2.914051, 2.612186, 28.044324], [2.902118, 2.197767, 36.107039], [2.890185, 1.783348, 44.169754], [2.919169, 0.191356, 26.294187], [2.907236, -0.223063, 34.356902], [2.895303, -0.637482, 42.419617], [-0.008101, 2.317224, 25.763104], [-0.020034, 1.902805, 33.825819], [-0.031967, 1.488386, 41.888534], [2.920866, -0.398566, 21.731747], [2.908933, -0.812985, 29.794462], [2.897, 4.618596, 37.857177], [2.885067, 4.204177, 45.919892], [-0.009798, 2.907147, 30.325544], [-0.021731, 2.492728, 38.388259], [-0.033664, 2.078309, 46.450974]]}, "structure_after_relaxing_A": {"symbols": ["O", "O", "O", "O", "O", "O", "O", "O", "O", "O", "O", "O", "O", "O", "O", "O", "O", "O", "O", "O", "O", "O", "O", "O", "O", "O", "O", "O", "O", "O", "O", "O", "O", "Sn", "Sn", "Sn", "Sn", "Sn", "Sn", "Sn", "Sn", "Sn", "Sn", "Sn", "Ba", "Ba", "Ba", "Ca", "Ca", "Ca", "Ba", "Ba", "Ca", "Ca", "Ca", "O", "O", "O", "O", "O", "O", "O", "O", "O", "O", "O", "O", "O", "O", "O", "O", "O", "O", "O", "O", "O", "O", "O", "O", "O", "O", "O", "O", "O", "O", "O", "O", "O", "O", "O", "O", "O", "O", "O", "Ga", "Ga", "Ga", "Lu", "Lu", "Lu", "Lu", "Lu", "Lu", "Lu", "Ga", "Ga", "Ga", "Bi", "Bi", "Bi", "Bi", "Bi", "Bi", "Bi", "Bi", "Bi", "Bi", "Bi", "Bi", "Bi"], "cell": [[5.846, 0.0, 0.0], [0.0, 5.846, 0.0], [-0.038782, -1.346862, 48.201112]], "positions": [[1.060463, 0.40224, 47.90855], [1.2716, 1.649697, 7.634223], [1.273218, 1.644167, 15.648038], [4.279434, 1.359769, 8.170459], [4.289365, 1.371802, 16.211669], [1.530155, 3.288324, 47.740576], [1.566566, 4.486231, 7.827568], [1.561806, 4.476476, 15.808366], [4.5744, 4.196303, 8.363805], [4.566677, 4.196991, 16.346881], [0.322723, 0.273448, 2.021448], [0.28981, 0.304048, 9.998767], [0.326307, 0.278312, 18.02323], [2.436053, 2.932192, 2.057805], [2.44323, 2.829468, 9.998767], [2.404681, 2.887344, 18.012839], [1.238473, 1.660303, 4.373119], [1.2716, 1.649697, 12.363312], [1.250925, 1.703864, 20.394194], [4.26205, 1.348353, 3.805367], [4.279434, 1.359769, 11.827076], [4.26957, 1.331367, 19.804539], [1.540982, 4.480943, 4.245993], [1.566566, 4.486231, 12.169966], [1.725213, 4.623524, 20.343599], [4.572968, 4.200675, 3.654904], [4.5744, 4.196303, 11.63373], [4.660389, 4.159716, 19.553332], [5.530897, 5.551904, 6.015525], [5.55619, -0.304048, 13.998274], [3.411544, 3.003496, 6.005345], [3.40277, 3.016532, 13.998274], [3.429892, 3.248929, 21.912397], [-0.019303, 0.083897, -0.000608], [0.0, 0.0, 7.999014], [0.005401, -0.010263, 16.012085], [2.923, 2.923, 7.999014], [2.916437, 2.922149, 15.998451], [-0.007038, -0.004723, 4.019], [0.0, 0.0, 11.998521], [0.00295, 0.015245, 20.048665], [2.912486, 2.925903, 4.017124], [2.923, 2.923, 11.998521], [2.952992, 2.865426, 19.981205], [2.943654, 5.72573, 1.991128], [2.940251, -0.075813, 9.998767], [2.961164, -0.10599, 18.017013], [5.89188, 2.725887, 2.147805], [5.829382, 2.746385, 9.998767], [5.801915, 2.712737, 17.962827], [2.901691, 0.083812, 6.002602], [2.905749, 0.075813, 13.998274], [0.022637, 3.116394, 6.018618], [0.016618, 3.099615, 13.998274], [0.024447, 3.089572, 22.066717], [1.034758, 1.637413, 23.718872], [1.015725, 1.240788, 31.880509], [1.006586, 0.829615, 39.929137], [4.308595, 1.071526, 24.346767], [4.311611, 0.728902, 32.551697], [4.305746, 0.31272, 40.600954], [4.165884, 1.180577, 0.148787], [1.65189, 4.552871, 23.567825], [1.504557, 4.08105, 31.599667], [1.497692, 3.66584, 39.656724], [4.791569, 3.991238, 24.193484], [4.800443, 3.569164, 32.270854], [4.79223, 3.150974, 40.33375], [4.855696, 4.060837, 0.261275], [0.474802, 0.028658, 25.870256], [0.469958, -0.351191, 33.976612], [0.467877, -0.777555, 42.003007], [2.413518, 2.432361, 26.121501], [2.417244, 2.030934, 34.20611], [2.408218, 1.593857, 42.249963], [1.879766, 0.830081, 28.216918], [1.871477, 0.438954, 36.302212], [1.859495, -0.010419, 44.332372], [4.418779, 1.349841, 27.534196], [4.42159, 0.950841, 35.631024], [4.417278, 0.498241, 43.676493], [1.390991, 3.848139, 28.509295], [1.382645, 3.444692, 36.583055], [1.371602, 2.967065, 44.629786], [3.929815, 4.362701, 27.831907], [3.932758, 3.956579, 35.911867], [3.918534, 3.516915, 43.902702], [5.37549, -0.331632, 22.000146], [5.348531, -0.691708, 30.16112], [5.334278, 4.746725, 38.237467], [5.334971, 4.266843, 46.206194], [3.394427, 2.768901, 29.934183], [3.386991, 2.364599, 38.007969], [3.4234, 1.963803, 46.038667], [0.015907, -0.226787, 23.964888], [-0.014916, -0.518024, 32.075682], [-0.020795, -0.93227, 40.119882], [2.949048, 2.787884, 24.047048], [2.908084, 2.404976, 32.075682], [2.899977, 1.990825, 40.128078], [2.92962, 2.852794, -0.039927], [-0.019174, -0.309994, 28.011762], [-0.020882, -0.725233, 36.107039], [-0.015185, -1.209562, 44.097643], [2.911915, 2.593458, 28.025051], [2.902118, 2.197767, 36.107039], [2.895296, 1.75699, 44.144999], [2.918813, 0.142316, 26.299662], [2.907236, -0.223063, 34.356902], [2.915209, -0.65498, 42.373241], [0.010979, 2.287249, 25.6176], [-0.020034, 1.902805, 33.825819], [-0.023233, 1.478142, 41.880124], [2.960027, -0.390956, 22.091892], [2.897158, -0.826126, 29.783817], [2.897, 4.618596, 37.857177], [2.897011, 4.207514, 45.855541], [-0.012428, 2.912619, 30.314204], [-0.021731, 2.492728, 38.388259], [-0.051803, 1.991544, 46.467012]]}}, "run_times": ["r²SCAN relaxation of a strained layer in the DFT code, 4 runs (20 atoms): 36 to 149 s each on 16 vCPUs (AMD EPYC, Intel Xeon).", "r²SCAN bands and permittivity of a strained layer in the DFT code, 2 runs (20 atoms): 80 to 236 s each on 16 vCPUs (AMD EPYC, Intel Xeon).", "r²SCAN, HSE06, dielectric-dependent hybrid and spin–orbit levels of a strained layer in the DFT code, 2 runs (20 atoms): 276 to 377 s each on 16 vCPUs (Intel Xeon).", "r²SCAN relaxation of the superlattice (120 atoms): 370 s on 16 vCPUs (AMD EPYC)."]}